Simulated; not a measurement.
{"formula": "Na3CeAc2Se6", "space_group": "C2/m", "property": "relaxed structure and formation energy", "method": {"name": "r²SCAN+rVV10", "program": "dft", "known_error": "On compounds with a large volume per atom in our tests, it missed measured formation enthalpies by 0.06 eV per atom and volumes by 1.7% on average."}, "notes": ["A learned potential took the relaxation's first steps, and DFT finished it. No distortion of lower symmetry was looked for, except any that an order of spins or orbitals brings, so the crystal may be unstable against one.", "The values with spin–orbit coupling rest on a further run, with no atom moved and the spins started along c. All the others leave it out.", "The hull is built from a list of measured and predicted phases of these elements, in the same method. Most of those were relaxed by a learned potential and then loosely by DFT, which in a few left the potential's cell as it was.", "A label such as Na1 counts that element's sites, in the structure's order.", "The formation energy is relative to bcc Na, fcc Ce, fcc Ac and trigonal Se.", "Our list of phases has no other structure of this formula, so none was compared.", "r²SCAN leaves the 4f electron of trivalent Ce at the Fermi level, which can make an insulator a metal. A partly filled 4f shell has several states in r²SCAN, and a calculation can end in one that is up to 0.1 eV per atom above the lowest.", "Actinium has no stable isotope, so this crystal is radioactive.", "Its gap is called direct or indirect in the zone of the magnetic cell, which is twice as large as the crystal's primitive cell and folds its bands.", "r²SCAN+rVV10 can choose the wrong magnetic order, or give one to a crystal that really has none.", "The moment on Ce is the spin alone, without the orbital moment, which opposes the spin and is usually larger."], "caution": "Some of these results are doubtful; see the notes after them.", "structure": {"cell": {"a": 18.769, "b": 4.423, "c": 8.568, "beta": 100.43}, "sites": [["Na", "2a", 0, 0, 0], ["Na", "4i", 0.335, 0, 0.6676], ["Ce", "2c", 0, 0, 0.5], ["Ac", "4i", 0.3342, 0, 0.1707], ["Se", "4i", 0.1625, 0, 0.5768], ["Se", "4i", 0.1662, 0, 0.0828], ["Se", "4i", 0.5007, 0, 0.2622]], "relaxed_in": "r²SCAN+rVV10", "before_relaxation": {"source": "a calculated one from the Alexandria database", "space_group": "C2/m", "cell": {"a": 19.009, "b": 4.451, "c": 8.686, "beta": 101.11}, "sites": [["Na", "2a", 0, 0, 0], ["Na", "4i", 0.3353, 0, 0.6677], ["Ce", "2c", 0, 0, 0.5], ["Ac", "4i", 0.3343, 0, 0.171], ["Se", "4i", 0.1612, 0, 0.5791], ["Se", "4i", 0.1671, 0, 0.0803], ["Se", "4i", 0.4997, 0, 0.2654]]}}, "values": {"formation_energy_eV_per_atom": -1.978, "energy_above_hull_meV_per_atom": 5, "cohesive_energy_eV_per_atom": 4.61, "band_gap_eV": 1.08, "gap_is_direct": true, "least_direct_gap_eV": 1.08, "density_g_per_cm3": 5.4, "volume_Å3_per_atom": 29.15, "magnetic_order": "antiferromagnetic", "kind_of_order_is_decided_in_this_method": false, "net_moment_μB_per_formula_unit": 0.0, "formation_energy_with_spin_orbit_eV_per_atom": -1.976, "band_gap_with_spin_orbit_eV": 1.02, "dimensions_of_bonding": 3, "is_polar": false, "nearest_neighbours_Å": {"Ce–Se": 3.0, "Na–Se": 3.03, "Ac–Se": 3.08}, "neighbours": {"Na1": "6 Se (2 at 3.07 and 4 at 3.15 Å) [NaSe₆ octahedron]", "Na2": "6 Se at 3.03 to 3.19 Å [NaSe₆ octahedron]", "Ce": "6 Se (2 at 3.00 and 4 at 3.01 Å) [CeSe₆ octahedron, angles 85 to 95°]", "Ac": "6 Se at 3.08 to 3.11 Å [AcSe₆ octahedron, angles 86 to 93°]", "Se1": "1 Ce at 3.00 Å, 3 Na (2 at 3.05 and 1 at 3.19 Å) and 2 Ac at 3.09 Å", "Se2": "3 Na (1 at 3.07 and 2 at 3.08 Å) and 3 Ac (2 at 3.10 and 1 at 3.11 Å)", "Se3": "2 Ce at 3.01 Å, 3 Na (1 at 3.03 and 2 at 3.15 Å) and 1 Ac at 3.08 Å"}, "lowest_mixture_of_other_formulas": [{"formula": "NaAcSe2", "space_group": "R-3m", "share_of_atoms": 0.667, "formation_energy_eV_per_atom": -2.0, "structure_is_by_analogy": true}, {"formula": "NaCeSe2", "space_group": "R-3m", "share_of_atoms": 0.333, "formation_energy_eV_per_atom": -1.948, "structure_is_from": "the Materials Project"}], "energy_above_that_mixture_meV_per_atom": 5}, "notes_on_the_results": {"notes": ["The lowest orders that were compared lie within 1 meV per magnetic atom of each other, so in this method the crystal would order only below about 10 K, if at all, unless other pairs of spins couple more strongly.", "Through its 6 Se, Na1 shares edges with 6 Na, 2 Ce and 4 Ac, and corners with 4 Ce and 2 Ac. Through its 6 Se, Na2 shares edges with 6 Na, 2 Ce and 4 Ac, and corners with 1 Ce and 5 Ac. Through its 6 Se, Ce shares edges with 6 Na, 2 Ce and 4 Ac, and corners with 6 Na. Through its 6 Se, Ac shares edges with 6 Na, 2 Ce and 4 Ac, and corners with 6 Na.", "The magnetic order is undecided, since the lowest states are too close to rank with confidence.", "The gap depends on the order: in r²SCAN+rVV10 and on the same k-points, another state, with a net moment of 1.0 μB per formula unit, has a gap that is 0.07 eV narrower.", "Beside the open 4f shell of trivalent Ce, the gap in r²SCAN+rVV10 usually opens at the 4f levels, and one of this size was typically a third of HSE06's in our tests."]}, "run_times": {"relaxation_and_ground_state": ["The learned potential PET-MAD, first guess at the structure, which DFT may not use (12 atoms): 11 s on 4 vCPUs (Intel Xeon).", "r²SCAN+rVV10 single point, 6 runs (12 atoms): from 82 s (30 k-points, light settings) to 2.7 min (36 k-points, spin-polarised) on 4 vCPUs (Intel Xeon), summing to 10 min.", "r²SCAN+rVV10 single point, 8 runs (spin-polarised): from 36 s (24 atoms, 15 k-points, light settings) to 3.3 min (24 atoms, 72 k-points) on 16 vCPUs (Intel Xeon), summing to 11 min.", "r²SCAN+rVV10 relaxation (12 atoms, 60 k-points, spin-polarised, 6 steps): 4.4 min on 16 vCPUs (Intel Xeon).", "r²SCAN+rVV10 single point with band energies, 3 runs (24 atoms, spin-polarised): from 99 s (12 k-points, bands at 12 k-points) to 5.8 min (72 k-points, bands at 98 k-points) on 16 vCPUs (Intel Xeon), summing to 12 min.", "r²SCAN+rVV10+SOC single point with band energies (24 atoms, 12 k-points, bands at 12 k-points): 23 min on 16 vCPUs (Intel Xeon).", "Together these used 14 vCPU-hours."]}}